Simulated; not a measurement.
{"formula": "Sr4Zr3TiO12", "space_group": "P-1", "property": "lattice thermal conductivity", "of": {"temperature_K": 600}, "method": {"name": "the phonons' Boltzmann equation with three-phonon, four-phonon and isotope scattering, and wave-like tunnelling between branches, on forces from r²SCAN", "program": "The DFT code, phono3py 4.13 and FourPhonon 1.3, with our own scripts for the force constants", "known_error": "In our tests near 300 K, some in PBEsol, crystals that were too anharmonic for this method or had imaginary modes came out at 0.3 to 4 times the measured value."}, "notes": ["Zr and Ti are ordered here on sites with like surroundings, over which a real sample may mix them at random. The conductivity is the ordered model's. Scattering by disorder is left out, so the disordered alloy's may be several times lower, above all where it mixes unlike masses.", "An element's sites are numbered in the order in which the structure lists them.", "Wavevectors q are in the reciprocal axes of the conventional cell.", "The remaining notes are on the crystal's structure and ground state.", "In a wide-gap oxide of Ti, V, Nb, Ta, Mo or W, the gap in r²SCAN is typically 0 to 15% below the measured edge of absorption, by our tests."], "caution": "Some of these results are doubtful; see the notes after them.", "values": {"conductivity_W_per_m_K": null}, "structure": {"cell": {"a": 5.736, "b": 5.742, "c": 8.138, "alpha": 89.94, "beta": 89.97, "gamma": 89.94}, "sites": [["Sr", "2i", 0.0022, 0.4805, 0.7416], ["Sr", "2i", 0.4975, 0.9778, 0.7421], ["Zr", "1a", 0, 0, 0], ["Zr", "1b", 0, 0, 0.5], ["Zr", "1e", 0.5, 0.5, 0], ["Ti", "1h", 0.5, 0.5, 0.5], ["O", "2i", 0.0636, 0.9849, 0.2511], ["O", "2i", 0.2023, 0.7017, 0.9663], ["O", "2i", 0.2417, 0.7264, 0.5309], ["O", "2i", 0.2735, 0.241, 0.5287], ["O", "2i", 0.2985, 0.2022, 0.9694], ["O", "2i", 0.4424, 0.4916, 0.2592]], "relaxed_in": "r²SCAN", "starting_structure": "a calculated one from the Materials Project"}, "ground_state": {"method": "r²SCAN", "program": "dft", "energy_above_hull_meV_per_atom": 14, "magnetic_order": "none"}, "notes_on_the_results": {"notes": ["The conductivity isn't settled, since at 600 K the calculated widths of its phonons are on average 11.1% of their frequencies, and we trust this perturbation theory only up to 8%. The fitted force constants give no imaginary phonon.", "The solution itself came to 1.70 W/(m K), as a mean over directions. That and the figures below may be far off, and count as no values. In our tests, crystals that were too anharmonic mostly came out at 0.4 to 0.9 times their measured conductivities, but CuI at 4 times. The force constants were fitted to the forces in 142 randomly displaced supercells, with Born charges found by perturbation theory with r²SCAN.", "By direction, the solution came to 1.75 W/(m K) along a, 1.63 along b and 1.73 along c.", "The heat capacity is 2.92 MJ/(m³ K). In displacements as large as classical thermal motion's, the cubic forces are 20% of the harmonic ones. The strongest bonds set that figure, which says little of a loosely held atom. Over all the modes, most of which carry little heat, the phonons' widths are on average 11.1% of their frequencies. Four-phonon collisions make 25% of the scattering of those that carry the heat.", "Half of the heat is carried by phonons below 104 cm⁻¹, and nine tenths below 366, in a spectrum that reaches 809. Half is carried by free paths of over 0.83 nm, in modes that hold 2.9% of the heat capacity. Half is carried by phonons that are faster than 2.6 km/s, and half by those that live longer than 0.49 ps. These medians follow whichever modes still carry the heat, so more scattering can raise them.", "By frequency, in steps of 50 cm⁻¹ from zero, the shares of the heat are 31, 18, 9, 12, 8, 5, 5, 5 and 2%, with 5% above 450. By branch, counted from the lowest at each wavevector, the first 6 carry 11, 25, 9, 2, 1 and 1%, and the other 54 together 51%.", "These are the 8 modes with the largest shares of the heat on this mesh of 405 wavevectors, each with its number of equivalent wavevectors, its frequency, speed and lifetime, and their joint share: branch 2 at q = (0, 0, 1/5), ×2, 33 cm⁻¹, 3.9 km/s, 10 ps, 4.1%; branch 2 at q = (1/9, 0, 0), ×2, 27 cm⁻¹, 4.1 km/s, 11 ps, 3.7%; branch 2 at q = (0, 1/9, 0), ×2, 27 cm⁻¹, 4.0 km/s, 9.5 ps, 2.9%; branch 3 at q = (1/9, 0, 0), ×2, 47 cm⁻¹, 6.8 km/s, 3.1 ps, 2.8%; branch 3 at q = (0, 0, 1/5), ×2, 59 cm⁻¹, 6.7 km/s, 1.7 ps, 2.0%; branch 3 at q = (0, 1/9, 0), ×2, 44 cm⁻¹, 6.2 km/s, 2.6 ps, 1.9%; branch 1 at q = (0, 0, 1/5), ×2, 32 cm⁻¹, 3.5 km/s, 5.2 ps, 1.7%; branch 2 at q = (1/9, −1/9, 0), ×2, 36 cm⁻¹, 3.6 km/s, 4.9 ps, 1.1%. The modes nearest Γ also stand for the longer waves that the mesh misses, so their shares, and those of the lowest frequencies, depend on the mesh. The four-phonon rates are sampled at random, so the lifetime and share of a mode that is scattered mostly that way can be far off.", "It would be 15% higher without four-phonon scattering, the same with one isotope of each element, and the same by relaxation times, which treat every collision as resisting the flow. Tunnelling between modes gives 63% of it, or 1.1 W/(m K), which is left out of the shares of the heat above. Our own correction for the longest sound waves, which phono3py's mesh samples poorly, gives 5% of the conductivity. In grains of 100 nm, whose walls scatter every phonon, it is 1.65 W/(m K), or 97% as much. That includes 1.1 W/(m K) of tunnelling, which was calculated again with the walls' scattering added to the modes' widths. Of the heat in those grains, tunnelling aside, half is carried below 123 cm⁻¹ and nine tenths below 371, and the lowest three branches carry 40%. With tunnelling, the conductivity within such a grain is 1.69 W/(m K) along a, 1.59 along b and 1.67 along c. Tunnelling isn't calculated again for the mean values without four-phonon scattering and with one isotope of each element, but is held at 1.1 W/(m K).", "By the fitted force constants, the lowest optical mode at Γ is 67 cm⁻¹, with 44% of its kinetic energy on O (15% on O5 and 14% on O2), 31% on Sr (23% on Sr1) and 17% on Zr; and the lowest mode of the waves that double the cell, at q = (0, 0, 1/2), is 58 cm⁻¹, moving the atoms mostly along b, with 64% of its kinetic energy on Sr (42% on Sr2 and 22% on Sr1), 19% on O and 17% on Zr. A mode can be low because its atoms are heavy, so these shares needn't show which atom is held most loosely.", "At 600 K its phonons are strongly damped. Heat then also shifts their frequencies, which is left out, and can change the value by a third or more.", "A separate calculation of its harmonic spectrum, by frozen waves, found no imaginary mode at its own wavevectors."]}, "run_times": {"this_property": ["Drawing of randomly displaced supercells: 3 s on 4 vCPUs (AMD EPYC).", "r²SCAN single point, 144 runs: from 6 s (60 atoms, 6 k-points) to 27 s (100 atoms, 9 k-points) on 16 vCPUs, summing to 36 min.", "r²SCAN single point, 2 runs (60 atoms, 4 k-points): 18 to 19 s each on 4 vCPUs (AMD EPYC).", "r²SCAN DFPT permittivity and Born charges with their ground state (20 atoms, 36 k-points, further k-points of its own for the field's response): 29 s on 16 vCPUs (AMD EPYC).", "phono3py and FourPhonon, phonon Boltzmann transport with three-phonon scattering and randomly sampled four-phonon processes, after a fit of force constants to given forces (20 atoms, 405 three-phonon q-points): 19 min on 16 vCPUs (AMD EPYC).", "Together these used 15 vCPU-hours."]}}